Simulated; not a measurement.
{"material": "amorphous SiO₂/largely crystalline HfO₂ with an oxide layer of 75% Ga and 25% Sc", "family": "dipole layers between amorphous silica and largely crystalline hafnia", "design": {"dopant": "Sc", "codopant": "Ga", "share": 75}, "added_cations_1e14_per_cm2": {"Ga": 5.44, "Sc": 1.81}, "method": "Learned potentials made this structure. NEP89 quenched the two films, and PET-MAD relaxed them, and then, with every mass set to 25 u, melted the middle of the stack at 5000 K, held it at 3200 K for 4.5 ps, cooled it to 1400 K in 9 ps and then to 100 K, and relaxed it. r²SCAN at 500 eV (PAW, Γ point, dipole correction) then relaxed it for up to 12 steps, towards 0.12 eV/Å. Atoms tagged 0 stayed where the potentials put them, and those tagged 2 moved as one body. The undoped stacks' and crystalline oxides' values were calculated beforehand in the DFT code, with the same PAW files. A threshold shift is the vacuum step of a blank, which is the same stack with a layer of HfO₂, less this stack's.", "check_against_measurements": "This method missed its check: for six elements, differences between mean shifts were 0.32 V off, where 0.25 was allowed and predicting no change gives 0.44. That supports a large change's direction, and not its size. The other quantities are unchecked. No measured shift was compared for Ga. Measured with Sc alone, in other stacks: −0.05 V for a whole film of its oxide, with fixed charge taken out (Adachi et al., ECS Transactions 11(4), 157, 2007).", "limits": "There is no silicon channel, gate metal or fixed charge, and the layer was put at the interface by hand. The potentials have no explicit long-range electrostatics. PET-MAD's energies favour large dipoles more than r²SCAN's do, so it probably exaggerates differences between layers. The slab's free faces can set its gap. The melt's height is fixed by an assumed volume for each oxide, which the added thickness mostly repeats.", "note": "This is one small glass. Its step scatters from glass to glass by 0.6 to 1.2 V, depending on the layer, so only the mean of many is a prediction. A state's shares are as the DFT code divides it among the atoms, and another division would give other shares.", "zero_of_the_shifts": "The blank only adds HfO₂ to HfO₂, which should shift nothing, yet its vacuum step lies 0.26 ± 0.05 V from that of the stack with no layer, for an unknown cause. So the zero of these shifts is unsure by about that much, and those from the blank were mostly more negative than the measured ones.", "threshold_shift_of_all_cells_V": {"mean": 0.043, "standard_error": 0.068, "cells": 127, "mean_from_the_stack_with_no_layer": 0.308}, "r2SCAN": {"vacuum_step_hafnia_less_silica_eV": -1.465, "slab_gap_eV": 4.223, "highest_filled_state_shares": {"Si": 0.0, "O": 0.95, "Hf": 0.04, "Sc": 0.0, "Ga": 0.0}, "lowest_empty_state_shares": {"Si": 0.05, "O": 0.54, "Hf": 0.13, "Sc": 0.03, "Ga": 0.25}, "threshold_shift_V": -0.161, "largest_force_left_eV_per_angstrom": 0.093, "dopants": {"Ga": {"effective_coordination_number": 4.02, "oxygen_bond_angstrom": 1.861, "share_of_its_oxygens_on_Si": 0.45, "share_of_its_oxygens_on_Hf": 0.64}, "Sc": {"effective_coordination_number": 4.36, "oxygen_bond_angstrom": 2.035, "share_of_its_oxygens_on_Si": 0.22, "share_of_its_oxygens_on_Hf": 0.78}}, "Si_O_Si_bridges": 39, "oxygens_on_one_Si": 18, "O_O_bonds": 0}, "structure_from_the_learned_potentials": {"cell_angstrom": [10.5, 10.5, 29.0], "elements": "Si Si O O Si O O Si O Si Si Si O O O O Si Si O O O O Si O O O O O Si O Si O O O O O Si O Si O Si O O O O O O O O O Si O Si Si Si Si O Si O O O O O Si Si O O O O O O Si O O O O O O Hf O O O O O Hf O O Hf O Hf O O Hf O O O Hf Hf O Hf Hf O O Hf O O O O Hf Hf O Hf Hf Hf O O O O Hf O O O O O O O Hf O Hf Hf O O Hf O O O O Hf Hf Hf O Hf O O O O Sc O Ga O O O O Sc Ga O O O Ga Ga Ga Ga O O", "tags": "10011110111001011101001010100101101010011100011111101000111000010011101011221221211222222111112112122221121222212121111222111111212221212121112211111111111111111111", "positions_angstrom": [[4.414, 6.524, 15.913], [10.06, 7.42, 6.493], [2.42, 7.739, 7.632], [3.245, 8.055, 9.972], [0.328, 10.322, 14.016], [0.58, 3.44, 9.625], [6.581, 5.243, 10.503], [6.4, 3.985, 7.04], [5.521, 9.96, 10.718], [2.452, 1.297, 12.175], [8.279, 9.285, 16.326], [7.18, 6.887, 6.187], [9.618, 8.591, 7.545], [3.827, 0.499, 12.473], [2.889, 2.609, 8.556], [0.787, 9.248, 9.794], [10.092, 3.38, 10.885], [7.875, 4.773, 9.708], [6.654, 5.325, 6.097], [10.465, 4.735, 11.801], [2.307, 5.9, 5.836], [6.117, 7.909, 5.456], [5.327, 4.634, 11.326], [0.992, 3.598, 7.03], [4.189, 4.325, 10.193], [8.722, 7.001, 5.627], [0.946, 6.709, 10.425], [6.251, 1.048, 8.603], [8.091, 9.01, 7.91], [5.722, 3.332, 12.156], [3.432, 8.661, 8.482], [2.009, 0.899, 10.689], [1.44, 0.712, 13.285], [0.709, 1.144, 8.477], [8.568, 3.49, 10.406], [4.889, 4.062, 7.609], [10.072, 6.24, 11.134], [2.571, 5.163, 8.31], [4.986, 8.916, 6.081], [2.039, 6.031, 13.578], [1.545, 0.113, 9.379], [10.21, 2.188, 11.932], [0.806, 8.001, 5.589], [0.138, 6.085, 7.254], [6.625, 2.439, 6.458], [6.248, 0.198, 13.165], [7.61, 1.066, 10.963], [1.089, 9.02, 14.629], [2.59, 2.89, 12.318], [8.988, 5.958, 9.947], [5.602, 7.164, 13.14], [2.778, 10.134, 8.474], [1.7, 8.119, 10.54], [1.266, 2.675, 8.364], [3.678, 4.028, 8.676], [6.469, 0.862, 6.979], [4.953, 5.934, 12.291], [5.082, 10.02, 12.29], [8.017, 2.121, 13.842], [7.447, 4.266, 8.239], [7.717, 10.283, 6.922], [4.834, 8.659, 7.688], [3.55, 8.438, 5.395], [6.779, 0.184, 9.927], [1.484, 5.181, 7.084], [7.299, 7.582, 7.672], [1.85, 3.244, 15.061], [7.775, 9.494, 9.407], [7.756, 0.427, 16.445], [5.354, 0.035, 6.054], [4.553, 8.498, 12.917], [2.321, 7.546, 6.017], [10.296, 0.838, 15.204], [6.902, 8.516, 16.601], [3.407, 4.277, 23.554], [5.852, 7.771, 23.602], [7.122, 9.837, 18.983], [6.172, 6.019, 21.79], [7.289, 0.771, 22.07], [8.876, 8.793, 14.938], [3.451, 6.016, 21.594], [5.491, 6.769, 14.71], [3.391, 7.872, 15.627], [8.706, 9.519, 21.593], [7.29, 4.27, 22.076], [8.66, 7.771, 23.551], [3.406, 0.772, 23.545], [2.041, 7.768, 22.072], [5.848, 0.767, 23.595], [3.638, 6.127, 19.428], [4.874, 0.857, 19.63], [10.264, 2.831, 16.903], [6.352, 7.809, 18.357], [7.536, 4.375, 20.001], [8.654, 0.773, 23.546], [10.002, 3.993, 19.542], [2.444, 7.876, 13.706], [9.954, 6.019, 23.179], [9.699, 0.766, 19.607], [2.041, 4.27, 22.076], [4.706, 9.517, 23.173], [6.171, 2.521, 21.788], [0.926, 9.52, 21.792], [6.09, 0.741, 18.032], [2.379, 0.83, 19.925], [5.851, 4.266, 23.605], [7.007, 7.749, 12.699], [8.7, 2.524, 21.594], [4.703, 6.018, 23.181], [2.038, 0.771, 22.074], [3.45, 2.527, 21.595], [0.947, 4.305, 18.21], [7.292, 7.769, 22.075], [3.556, 2.519, 19.414], [0.922, 6.018, 21.785], [10.133, 7.721, 19.735], [4.641, 9.784, 17.597], [2.079, 9.243, 17.903], [9.051, 9.436, 19.494], [8.658, 4.277, 23.551], [3.454, 9.517, 21.589], [0.921, 2.52, 21.784], [2.377, 2.854, 17.698], [7.638, 7.643, 19.954], [2.236, 4.22, 19.921], [7.427, 2.188, 18.74], [8.562, 2.178, 15.839], [9.4, 9.033, 17.496], [9.953, 9.518, 23.181], [8.883, 5.96, 19.455], [0.602, 7.767, 23.601], [0.597, 0.771, 23.603], [4.703, 2.52, 23.18], [2.23, 5.962, 18.009], [0.601, 4.267, 23.602], [2.294, 7.769, 19.953], [3.41, 7.77, 23.544], [3.449, 9.601, 19.462], [9.952, 2.52, 23.178], [6.534, 4.048, 18.269], [4.976, 2.529, 17.63], [3.755, 3.014, 15.947], [6.177, 9.518, 21.782], [8.7, 6.021, 21.593], [1.862, 8.626, 12.038], [4.771, 4.398, 19.32], [0.936, 7.583, 18.267], [2.753, 0.856, 15.97], [9.032, 2.442, 19.713], [9.577, 10.079, 12.906], [5.098, 2.317, 14.819], [4.774, 7.887, 19.64], [7.387, 3.552, 16.465], [1.546, 4.16, 13.31], [1.153, 1.832, 16.103], [7.327, 5.969, 18.09], [9.697, 7.196, 12.343], [3.921, 4.992, 15.775], [3.141, 9.634, 16.475], [8.627, 8.358, 13.208], [8.735, 1.182, 12.348], [6.123, 2.063, 13.384], [10.217, 5.909, 17.87], [4.857, 6.634, 17.468]]}, "structure_after_r2SCAN": {"cell_angstrom": [10.5, 10.5, 29.0], "elements": "Si Si O O Si O O Si O Si Si Si O O O O Si Si O O O O Si O O O O O Si O Si O O O O O Si O Si O Si O O O O O O O O O Si O Si Si Si Si O Si O O O O O Si Si O O O O O O Si O O O O O O Hf O O O O O Hf O O Hf O Hf O O Hf O O O Hf Hf O Hf Hf O O Hf O O O O Hf Hf O Hf Hf Hf O O O O Hf O O O O O O O Hf O Hf Hf O O Hf O O O O Hf Hf Hf O Hf O O O O Sc O Ga O O O O Sc Ga O O O Ga Ga Ga Ga O O", "tags": "10011110111001011101001010100101101010011100011111101000111000010011101011221221211222222111112112122221121222212121111222111111212221212121112211111111111111111111", "positions_angstrom": [[4.152, 6.337, 15.899], [10.06, 7.42, 6.493], [2.42, 7.739, 7.632], [3.216, 8.037, 9.964], [0.21, 10.232, 14.03], [0.573, 3.405, 9.648], [6.55, 5.152, 10.547], [6.4, 3.985, 7.04], [5.474, 9.897, 10.704], [2.359, 1.193, 12.202], [8.033, 9.116, 16.365], [7.18, 6.887, 6.187], [9.618, 8.591, 7.545], [3.729, 0.375, 12.462], [2.889, 2.609, 8.556], [0.765, 9.21, 9.74], [10.054, 3.334, 10.885], [7.842, 4.731, 9.727], [6.654, 5.325, 6.097], [10.41, 4.693, 11.794], [2.307, 5.9, 5.836], [6.117, 7.909, 5.456], [5.28, 4.544, 11.347], [0.992, 3.598, 7.03], [4.159, 4.278, 10.197], [8.722, 7.001, 5.627], [0.897, 6.673, 10.411], [6.251, 1.048, 8.603], [8.091, 9.01, 7.91], [5.651, 3.226, 12.161], [3.432, 8.661, 8.482], [1.922, 0.855, 10.701], [1.327, 0.614, 13.296], [0.709, 1.144, 8.477], [8.544, 3.429, 10.374], [4.889, 4.062, 7.609], [10.033, 6.206, 11.144], [2.571, 5.163, 8.31], [4.986, 8.916, 6.081], [1.912, 5.919, 13.545], [1.521, 0.087, 9.363], [10.13, 2.169, 11.975], [0.806, 8.001, 5.589], [0.138, 6.085, 7.254], [6.625, 2.439, 6.458], [6.137, 0.066, 13.185], [7.527, 1.029, 11.0], [0.946, 8.904, 14.61], [2.523, 2.784, 12.368], [8.937, 5.926, 9.969], [5.484, 7.048, 13.177], [2.778, 10.134, 8.474], [1.66, 8.083, 10.509], [1.266, 2.675, 8.364], [3.678, 4.028, 8.676], [6.469, 0.862, 6.979], [4.869, 5.826, 12.302], [4.99, 9.905, 12.274], [7.868, 2.017, 13.868], [7.447, 4.266, 8.239], [7.717, 10.283, 6.922], [4.834, 8.659, 7.688], [3.55, 8.438, 5.395], [6.731, 0.154, 9.933], [1.484, 5.181, 7.084], [7.299, 7.582, 7.672], [1.621, 3.067, 15.058], [7.754, 9.489, 9.405], [7.527, 0.252, 16.495], [5.354, 0.035, 6.054], [4.457, 8.388, 12.904], [2.321, 7.546, 6.017], [10.138, 0.701, 15.233], [6.656, 8.336, 16.626], [2.982, 4.08, 23.579], [5.428, 7.574, 23.627], [6.769, 9.658, 19.014], [5.747, 5.822, 21.815], [6.864, 0.574, 22.095], [8.682, 8.661, 14.986], [3.026, 5.819, 21.618], [5.261, 6.624, 14.731], [3.155, 7.693, 15.615], [8.281, 9.322, 21.618], [6.865, 4.073, 22.101], [8.235, 7.574, 23.576], [2.981, 0.575, 23.57], [1.616, 7.571, 22.096], [5.423, 0.57, 23.62], [3.252, 5.945, 19.454], [4.473, 0.649, 19.609], [9.995, 2.694, 16.908], [5.975, 7.65, 18.356], [7.133, 4.197, 20.036], [8.229, 0.576, 23.571], [9.586, 3.795, 19.543], [2.302, 7.759, 13.672], [9.529, 5.822, 23.204], [9.331, 0.575, 19.646], [1.616, 4.073, 22.101], [4.281, 9.32, 23.198], [5.746, 2.324, 21.812], [0.501, 9.323, 21.817], [5.751, 0.555, 18.048], [1.984, 0.628, 19.936], [5.426, 4.069, 23.63], [6.919, 7.589, 12.791], [8.275, 2.327, 21.618], [4.278, 5.821, 23.206], [1.613, 0.574, 22.099], [3.026, 2.33, 21.62], [0.566, 4.126, 18.238], [6.867, 7.572, 22.1], [3.159, 2.312, 19.432], [0.497, 5.822, 21.809], [9.749, 7.521, 19.796], [4.363, 9.516, 17.627], [1.777, 9.021, 17.888], [8.68, 9.243, 19.547], [8.233, 4.08, 23.576], [3.029, 9.32, 21.614], [0.496, 2.323, 21.809], [2.031, 2.669, 17.696], [7.242, 7.459, 19.969], [1.824, 3.999, 19.94], [6.996, 1.978, 18.879], [8.335, 1.999, 15.868], [9.123, 8.839, 17.562], [9.528, 9.322, 23.206], [8.488, 5.779, 19.484], [0.178, 7.57, 23.626], [0.172, 0.574, 23.628], [4.278, 2.323, 23.205], [1.86, 5.777, 18.026], [0.176, 4.07, 23.626], [1.897, 7.582, 19.976], [2.985, 7.573, 23.569], [3.084, 9.399, 19.479], [9.527, 2.323, 23.203], [6.155, 3.861, 18.316], [4.639, 2.341, 17.638], [3.528, 2.807, 15.919], [5.752, 9.321, 21.807], [8.275, 5.824, 21.618], [1.793, 8.58, 12.014], [4.37, 4.204, 19.34], [0.544, 7.407, 18.299], [2.546, 0.682, 16.022], [8.644, 2.238, 19.758], [9.449, 10.003, 12.939], [4.889, 2.165, 14.782], [4.393, 7.685, 19.666], [7.107, 3.271, 16.573], [1.419, 4.031, 13.318], [0.949, 1.698, 16.184], [6.949, 5.777, 18.108], [9.646, 7.158, 12.355], [3.694, 4.796, 15.746], [2.86, 9.428, 16.48], [8.527, 8.265, 13.242], [8.658, 1.139, 12.38], [5.98, 1.934, 13.383], [9.841, 5.735, 17.926], [4.516, 6.446, 17.47]]}, "run_times": ["melt and quench of 2 cells with the learned potential PET-MAD, 64 runs (164 atoms): 2,055 to 5,384 s each on 4 vCPUs (AMD EPYC, Intel Xeon).", "r²SCAN relaxation, 128 runs (164 atoms): 103 to 858 s each on 16 vCPUs (AMD EPYC, Intel Xeon).", "HSE06 single point, 4 runs (164 atoms): 388 to 704 s each on 16 vCPUs (AMD EPYC, Intel Xeon)."]}